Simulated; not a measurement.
{"formula": "BaYCuTe3", "space_group": "Cmcm", "property": "Seebeck coefficient against doping and temperature", "of": {"carriers": "holes"}, "method": {"name": "Boltzmann equation at a constant relaxation time, on r²SCAN's bands with spin–orbit coupling and without rVV10", "program": "The DFT code and BoltzTraP2 26.3.1", "known_error": "In our tests on 18 doped crystals with gaps under 1 eV in r²SCAN, it missed 76 measured coefficients by 24 μV/K in the median, and nine in ten by under 100. Our checks add no k-points between the lines that a note describes, so a value can occasionally be off by several times what they show, above all where many bands cross near an edge, as in a supercell."}, "notes": ["Each mass is that of one parabolic band with as many holes and the same conductivity or Seebeck coefficient. Those are of the holes alone, and count the undoped crystal's own among them.", "The values without an axis are for grains of all orientations side by side.", "While one sign of carrier conducts, the coefficient depends on how the relaxation time changes with energy, and not on its length. The second set of values has scattering in proportion to the density of states, which in doped crystals missed measurements by more, nearly always falling short, and sometimes had the wrong sign.", "Doping only moves the Fermi level in the static crystal's bands, which is crude at 10²¹ per cm³. Phonon drag and polarons are left out, and whether the crystal can be so doped or so heated isn't calculated.", "The remaining notes are on the crystal's structure and ground state.", "r²SCAN+rVV10 puts Cu's and Ag's filled d levels too high, so such a compound's gap is typically 0.6 to 1.1 eV too narrow, and can close.", "With spin–orbit coupling a gap in r²SCAN+rVV10 is usually too narrow, so it needn't be nearer the real one than the gap without."], "caution": "Some of these results are doubtful; see the notes after them.", "structure": {"cell": {"a": 4.41, "b": 14.79, "c": 11.355}, "sites": [["Ba", "4c", 0, 0.2507, 0.25], ["Y", "4a", 0, 0, 0], ["Cu", "4c", 0, 0.5334, 0.25], ["Te", "4c", 0, 0.9306, 0.25], ["Te", "8f", 0, 0.3625, 0.5613]], "relaxed_in": "r²SCAN+rVV10", "starting_structure": "a measured one from the Crystallography Open Database"}, "values": {"net_doping_per_cm3": [1e+18, 1e+19, 1e+20, 1e+21], "seebeck_coefficient_microvolt_per_K": {"300 K": [380, 197, 87, 24], "600 K": [493, 314, 156, 46], "900 K": [140, 365, 207, 68]}, "seebeck_coefficient_with_scattering_by_density_of_states_microvolt_per_K": {"300 K": [311, 129, 29, 5], "600 K": [404, 222, 74, 8], "900 K": [89, 268, 117, 14]}, "seebeck_coefficient_by_axis_microvolt_per_K": {"a": {"300 K": [373, 189, 77, 30], "600 K": [477, 301, 147, 58], "900 K": [58, 350, 204, 82]}, "b": {"300 K": [395, 214, 100, 21], "600 K": [512, 334, 166, 41], "900 K": [143, 375, 212, 61]}, "c": {"300 K": [382, 200, 92, 18], "600 K": [504, 320, 161, 36], "900 K": [276, 376, 208, 55]}}, "conductivity_over_relaxation_time_1e18_per_ohm_m_s": {"300 K": [0.066, 0.62, 4.9, 32], "600 K": [0.054, 0.52, 4.6, 30], "900 K": [0.14, 0.47, 4.2, 28]}, "conductivity_over_relaxation_time_by_axis_1e18_per_ohm_m_s": {"a": {"300 K": [0.099, 0.92, 6.3, 40], "600 K": [0.075, 0.71, 5.8, 39], "900 K": [0.2, 0.61, 5.3, 37]}, "b": {"300 K": [0.034, 0.33, 3.3, 22], "600 K": [0.033, 0.32, 3.1, 21], "900 K": [0.089, 0.31, 2.9, 19]}, "c": {"300 K": [0.065, 0.61, 5.0, 34], "600 K": [0.055, 0.53, 4.8, 31], "900 K": [0.12, 0.48, 4.4, 29]}}, "undoped_seebeck_coefficient_microvolt_per_K": {"300 K": 90, "600 K": -4, "900 K": -25}, "undoped_seebeck_coefficient_with_scattering_by_density_of_states_microvolt_per_K": {"300 K": 336, "600 K": 39, "900 K": -49}, "undoped_seebeck_coefficient_by_axis_microvolt_per_K": {"a": {"300 K": 2, "600 K": -90, "900 K": -109}, "b": {"300 K": -41, "600 K": -31, "900 K": -24}, "c": {"300 K": 360, "600 K": 188, "900 K": 140}}, "undoped_conductivity_over_relaxation_time_1e18_per_ohm_m_s": {"300 K": 1.2e-05, "600 K": 0.01, "900 K": 0.13}, "undoped_conductivity_over_relaxation_time_by_axis_1e18_per_ohm_m_s": {"a": {"300 K": 2e-05, "600 K": 0.016, "900 K": 0.2}, "b": {"300 K": 7.2e-06, "600 K": 0.0066, "900 K": 0.086}, "c": {"300 K": 1e-05, "600 K": 0.0083, "900 K": 0.1}}, "undoped_carriers_of_each_sign_per_cm3": {"300 K": 100000000000000.0, "600 K": 9.7e+16, "900 K": 1.3e+18}, "fermi_level_below_the_valence_band_top_eV": {"300 K": [-0.05, 0.02, 0.14, 0.42], "600 K": [-0.16, -0.04, 0.12, 0.41], "900 K": [-0.26, -0.13, 0.07, 0.4]}, "conductivity_mass_in_electron_masses": {"300 K": [0.43, 0.45, 0.58, 0.88], "600 K": [0.53, 0.54, 0.61, 0.93], "900 K": [0.62, 0.62, 0.68, 0.99]}, "seebeck_mass_in_electron_masses": {"300 K": [0.41, 0.43, 0.66, 0.79], "600 K": [0.56, 0.57, 0.7, 0.78], "900 K": [0.67, 0.67, 0.73, 0.78]}, "highest_power_factor_over_relaxation_time_1e10_W_per_m_K2_s": {"300 K": 3.9, "600 K": 12, "900 K": 21}, "doping_at_that_power_factor_per_cm3": {"300 K": 2e+20, "600 K": 2e+20, "900 K": 3e+20}, "seebeck_coefficient_at_that_power_factor_microvolt_per_K": {"300 K": 69, "600 K": 114, "900 K": 142}, "with_a_coefficient_of_at_least_100_microvolt_per_K": {"highest_power_factor_over_relaxation_time_1e10_W_per_m_K2_s": {"300 K": 3.4}, "doping_at_that_power_factor_per_cm3": {"300 K": 7e+19}, "seebeck_coefficient_at_that_power_factor_microvolt_per_K": {"300 K": 100}}, "gap_of_these_bands_eV": 0.59}, "ground_state": {"method": "r²SCAN+rVV10", "program": "dft", "energy_above_hull_meV_per_atom": 0, "magnetic_order": "none"}, "notes_on_the_results": {"notes": ["The undoped crystal's own electrons and holes change the coefficient by 10 μV/K or more up to 10¹⁸ per cm³ at 600 K and up to 10¹⁹ at 900 K, and the second set's often at heavier doping and lower temperature too. Those values hang on the gap, and on giving electrons and holes the same relaxation time. r²SCAN usually makes a gap too narrow. HSE06 gives these bands a gap of 0.90 eV.", "The bands have a gap of 0.59 eV, against a gap of 0.78 eV without spin–orbit coupling.", "Within 0.3 eV of their top, the valence bands have maxima at Γ (one valley) and at Γ (one valley, 0.12 eV lower).", "The sums count the calculated bands' states within 1.2 eV of the band edges, with BoltzTraP2's limit on the Fermi function's argument (fd._FD_XMAX) set to 60. For the second set, our script finds the mean squared velocity at each energy in bins of 0.005 meV, on up to eight randomly shifted k-meshes.", "BoltzTraP2 interpolated the bands from 228 k-points that symmetry leaves distinct, and misses further points near the edges by about 1 meV. The crystal's lattice planes lie up to 11.4 Å apart, so each k-point near a band edge was put on a line of 12 across the zone, at right angles to those planes. As a check, the sums were repeated with lines of half as many, and with a Fourier series that is smoother from one line to the next, each time with other random shifts. That changes the given tables of Seebeck coefficients and conductivities by 4% or less, with a coefficient's size taken as at least 86 μV/K and at most 500.", "The undoped values hang on the gap, and the coefficient above all on the assumption that electrons and holes have the same relaxation time. At 600 K the two sets disagree even in its sign, so the bands alone don't settle it. At 300 and 600 K they hold only for a perfect crystal, since a real one's defects can outnumber so few carriers.", "The highest power factor is sought among the dopings of 10¹⁷ to 10²¹ per cm³ that give the coefficient the carriers' own sign, and leave the Fermi level within 0.5 eV of the gap. At 300 K its coefficient is under 100 μV/K in size, so the carriers' own conduction of heat would leave a poor thermoelectric."]}, "run_times": {"this_property": ["r²SCAN single point, 2 runs (12 atoms): 10 s (24 k-points) and 18 s (120 k-points) on 4 vCPUs (AMD EPYC).", "r²SCAN single point with band energies (12 atoms, 80 k-points, bands at 82 k-points): 15 s on 16 vCPUs (AMD EPYC).", "r²SCAN single point with band energies (12 atoms, 80 k-points, bands at 17 k-points): 11 s on 4 vCPUs (AMD EPYC).", "r²SCAN+SOC single point with band energies, 4 runs (12 atoms, 81 k-points): from 33 s (bands at 28 k-points) to 2.3 min (bands at 117 k-points) on 16 vCPUs, summing to 4.6 min.", "BoltzTraP2, band interpolation and Boltzmann transport, 3 runs (12 atoms, 8 bands): from 10 s (228 irreducible k-points) to 13 s (184 irreducible k-points) on 4 vCPUs (Intel Xeon), summing to 35 s.", "BoltzTraP2, band interpolation and search for valleys (12 atoms, 8 bands, 117 irreducible k-points): 2 s on 4 vCPUs (Intel Xeon).", "Together these used 83 vCPU-minutes."]}}